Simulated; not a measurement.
{"formula": "Bi2Pt2O7", "space_group": "Fd-3m", "property": "point defect", "of": {"defect": "C on O's site", "site": ["O", "48f", 0.4183, 0.125, 0.125]}, "method": {"name": "HSE06 supercell at one k-point, with the atoms held where r²SCAN left them after a search in PBEsol, and corrected for its size", "program": "VASP 6.6.1, with our DFT code for the band gap and the permittivities, and pydefect 0.10.1 for the correction"}, "notes": ["Only the nearest neighbours are listed, so longer bonds may be left out.", "The remaining notes are on the crystal's structure and ground state.", "The ground state's two gaps alone don't show whether spin–orbit coupling has inverted the bands.", "With spin–orbit coupling a gap in r²SCAN is usually too narrow, unless the bands are inverted, so it needn't be nearer the real one than the gap without."], "caution": "Some of these results are doubtful; see the notes after them.", "values": {"host_band_gap_eV": 2.09, "stable_charges": [0, -1], "further_charges_may_be_stable": true, "transition_levels": [{"charges": "0/-1", "above_valence_band_eV": 0.95, "below_conduction_band_eV": 1.14}]}, "structure": {"origin_choice": 2, "cell": {"a": 10.423}, "sites": [["Bi", "16c", 0, 0, 0], ["Pt", "16d", 0.5, 0.5, 0.5], ["O", "8a", 0.125, 0.125, 0.125], ["O", "48f", 0.4183, 0.125, 0.125]], "relaxed_in": "r²SCAN", "starting_structure": "a calculated one from the Materials Project"}, "ground_state": {"method": "r²SCAN", "program": "our DFT code", "energy_above_hull_meV_per_atom": 11, "magnetic_order": "none"}, "notes_on_the_results": {"notes": ["Charges from 0 to −2 were calculated, in a supercell of 88 atoms whose images lie 10.4 Å apart. There, at one mean-value k-point, away from Γ, VASP relaxed nine defect structures with PBEsol, and then, with r²SCAN, the best at each charge that the defect held. A relaxation stops, often at its first step in the second functional, once it is predicted to gain under 4 meV more in the first or 8 meV in the second, and that gain is counted. One that runs out of steps may have up to 50 meV left. The size correction (after Kumagai and Oba) uses a static permittivity of 34. Of two sites it is on the one that is lowest at a charge of −2, by 2.23 eV in PBEsol. Its other charges were started only there, and on another site its levels may differ.", "VASP then ran HSE06 on three of the defect's structures and on the perfect cell, with the atoms held. Those are the states that were stable in r²SCAN or might become so, and the hybrid hasn't tested any other charge. The valence-band top is the perfect cell's highest level, moved by r²SCAN's step from its k-point to the true top, and the gap of 2.1 eV is HSE06's by our DFT code. These values leave out spin–orbit coupling, which narrows the ground state's gap by 0.25 eV.", "A charge of −2 isn't counted, since its last carriers may belong to the host, and stay near the defect only in so small a cell. But it may be a real state of the defect.", "As the Fermi level rises through the gap, the defect's charge seems to go from 0 to −1, then −2. (0/−1) lies 0.95 eV above the valence-band top and 1.14 eV below the conduction-band bottom. (−1/−2) isn't settled, and came out 1.64 eV above the valence-band top and 0.45 eV below the conduction-band bottom. No positive state was found to be stable in the gap.", "Counting from the valence-band top, the study from r²SCAN's energies, in the same gap, has (0/−1) at 1.21 eV.", "At a charge of −2, it has 2 Pt at 1.98 Å and 2 Bi at 2.43 Å, where O had 2 Pt at 2.03 Å and 2 Bi at 2.54 Å. At a charge of −1, with one unpaired electron and 36% of the atoms' spin on one C, it has 2 Pt at 1.97 Å and 2 Bi at 2.47 Å, where O had 2 Pt at 2.03 Å and 2 Bi at 2.54 Å. At a charge of 0, it has 2 Pt at 1.94 Å and 2 Bi at 2.52 Å, where O had 2 Pt at 2.03 Å and 2 Bi at 2.54 Å.", "No run was made at a positive charge, since the search stops where PBEsol shows no level of the defect's own for more holes, so such a state isn't ruled out.", "The remaining notes are on the crystal's structure and ground state.", "In our tests on compounds of Rh, Ir, Pd, Pt or Au with oxygen or a halogen, so narrow a gap in r²SCAN was typically 45 to 65% narrower than HSE06's, which may itself be too wide."], "on_the_method": {"known_error": "Only two deep acceptors' levels were checked, which were 0.06 and 0.13 eV deeper than measured."}}, "run_times": {"this_property": ["Our DFT code, HSE06 single point (22 atoms, 4×4×4 k-mesh): 23 s on 16 vCPUs (AMD EPYC).", "Our DFT code, r²SCAN single point with band energies (22 atoms, 4×4×4 k-mesh, bands at 4 k-points): 14 s on 4 vCPUs (Intel Xeon).", "Our DFT code, r²SCAN DFPT Γ-point phonons, permittivity and Born charges with their ground state (22 atoms, 5×5×5 k-mesh, further k-points of its own for the field's response): 86 s on 16 vCPUs (AMD EPYC).", "Our DFT code, r²SCAN DFPT Γ-point phonons with their ground state (22 atoms, 7×7×7 k-mesh): 2.9 min on 16 vCPUs (AMD EPYC).", "pydefect, finite-size charge corrections, 10 runs: 2 to 3 s each on 4 vCPUs (AMD EPYC), summing to 21 s.", "Its runs, timed or not, include those on the perfect crystal, and the semilocal search for the defect's structures."]}}